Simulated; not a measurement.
{"formula": "HgTe", "space_group": "F-43m", "property": "the optical frequencies, with the atoms that move in each", "method": {"name": "lattice dynamics at Γ, starting from the crystal as relaxed in B3LYP", "program": "our DFT code", "run_in": "B3LYP", "as_run": ["Our DFT code calculated the vibrations at Γ from displacements in B3LYP, for the relaxed crystal. No second code here has checked a metal's vibrations in a hybrid."], "in_general": "The harmonic frequencies at the zone centre of the primitive cell are calculated in the ground state's own method and magnetic order, for a metal or an insulator. They leave out the longitudinal shift, anharmonicity and the rest of the zone, so they can't show that a crystal is stable. Against 15 or more crystals' measurements, r²SCAN's and HSE06's highest frequency was typically 2 or 3% off, more if soft. Our DFT code gives the force constants, or VASP the forces on displaced atoms, from which our own scripts take them. The scripts impose the crystal's symmetry and the acoustic sum rule, and find the modes."}, "notes": ["Our DFT code calculated the vibrations at Γ from displacements in B3LYP, for the relaxed crystal. No second code here has checked a metal's vibrations in a hybrid."], "values": {"lowest_optical_vibration_at_Γ_in_cm⁻¹": 90, "highest_vibration_at_Γ_without_the_longitudinal_shift_in_cm⁻¹": 90}, "structure": {"cell": {"a": 6.709}, "sites": [["Hg", "4a", 0, 0, 0], ["Te", "4c", 0.25, 0.25, 0.25]], "relaxed_in": "B3LYP", "starting_structure": "a measured one from the Crystallography Open Database"}, "notes_on_the_results": {"notes": ["Optical vibrations at Γ in cm⁻¹: 90 (×3). Its kinetic energy is 61% Te and 39% Hg.", "Each element's frequency in cm⁻¹, if one of its atoms moved in every primitive cell, all in step, with the other atoms held, as a root mean square over sites and directions: Hg 56 and Te 71. The root mean square of all the frequencies at Γ, with the three acoustic ones as zero, is 64 cm⁻¹."]}, "run_times": {"this_calculation": ["Our DFT code, B3LYP finite-difference Γ-point phonons with their ground state (2 atoms, 14×14×14 k-mesh): 6.1 min on 32 vCPUs (Intel Xeon).", "Our DFT code, r²SCAN single point with band energies, 3 runs (2 atoms, 9×9×9 k-mesh): from 2 s (bands at 2 k-points) to 10 s (bands at 332 k-points) on 4 vCPUs (Intel Xeon), summing to 16 s.", "Together these used 3.3 vCPU-hours."]}}